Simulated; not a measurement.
{"formula": "Y2AgZn3", "space_group": "Fmmm", "property": "Bader charges", "method": {"name": "r²SCAN, with Bader's analysis of the density", "program": "our DFT code", "known_error": "In our tests on over 100 crystals, our DFT code's and VASP's mean charges of an element differed by 0.01 e in the median, and by about 0.3 e at most, in perchlorates, where our DFT code's match a calculation with all the electrons."}, "notes": ["A Bader charge is not an oxidation state: in a salt it's usually smaller, and in an alloy it also counts how the atoms share the space.", "Our own script averages the atoms' charges, and gives any maximum of the density on a bond between two like atoms of a non-metal or metalloid to those atoms.", "Electrons between the atoms, as in an electride, count as an atom's unless the density has a maximum there."], "values": {"mean_charges_e": {"Y": 1.66, "Ag": -1.16, "Zn": -0.72}, "mean_basin_volumes_Å3": {"Y": 16.5, "Ag": 25.9, "Zn": 21.4}}, "structure": {"cell": {"a": 7.04, "b": 8.954, "c": 15.604}, "sites": [["Y", "8f", 0.25, 0.25, 0.25], ["Y", "8g", 0.2472, 0, 0], ["Ag", "8i", 0, 0, 0.1672], ["Zn", "8i", 0, 0, 0.3368], ["Zn", "16m", 0, 0.2452, 0.4185]], "relaxed_in": "r²SCAN", "starting_structure": "a calculated one from the Alexandria database"}, "ground_state": {"method": "r²SCAN", "program": "our DFT code", "energy_above_hull_meV_per_atom": 27, "magnetic_order": "none"}, "run_times": {"this_property": ["Our DFT code, r²SCAN single point with Bader charges (12 atoms, 384 k-points): 18 s on 16 vCPUs (AMD EPYC)."]}}